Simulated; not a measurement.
{"formula": "MoMn2", "space_group": "P6_3/mmc", "property": "relaxed structure and formation energy", "method": {"name": "r²SCAN", "program": "dft", "known_error": "On magnetic metals in our tests, it missed measured formation enthalpies by 0.08 eV per atom and volumes by 2% on average. Its competing phases and elements may have used any of our builds. Put on one zero, their energies agreed within 0.13 meV per atom in nine of ten, but about one magnetic run in fifty ended in another state."}, "notes": ["A learned potential took the relaxation's first steps, and DFT finished it. No distortion of lower symmetry was looked for, except any that an order of spins or orbitals brings, so the crystal may be unstable against one.", "The hull is built from a list of measured and predicted phases of these elements, in the same method. Most of those were relaxed by a learned potential and then loosely by DFT, which in a few left the potential's cell as it was.", "In our tests the cohesive energies of 22 transition metals missed by 0.4 eV per atom on average, and a compound carries its elements' errors in proportion.", "The states at the Fermi level are averaged over about 0.1 eV.", "A label such as Mn1 counts that element's sites, in the structure's order.", "The formation energy is relative to bcc Mo and antiferromagnetic δ-Mn (lower in r²SCAN than its usual form).", "r²SCAN can give a metal moments that are too large, or that the real one lacks, and can choose the wrong order."], "caution": "Some of these results are doubtful; see the notes after them.", "structure": {"cell": {"a": 4.901, "c": 7.805}, "sites": [["Mo", "4f", "1/3", "2/3", 0.0742], ["Mn", "2a", 0, 0, 0], ["Mn", "6h", 0.8269, 0.6538, 0.25]], "relaxed_in": "r²SCAN", "before_relaxation": {"source": "a calculated one from the Open Quantum Materials Database", "space_group": "P6_3/mmc", "cell": {"a": 4.688, "c": 7.714}, "sites": [["Mo", "4f", "1/3", "2/3", 0.0651], ["Mn", "2a", 0, 0, 0], ["Mn", "6h", 0.8278, 0.6556, 0.25]]}}, "values": {"formation_energy_eV_per_atom": 0.099, "energy_above_hull_meV_per_atom": 99, "cohesive_energy_eV_per_atom": 3.93, "band_gap_eV": 0.0, "states_at_fermi_level_per_eV_per_atom": 0.75, "unenhanced_sommerfeld_coefficient_mJ_per_K2_per_mol_of_atoms": 1.76, "density_g_per_cm3": 8.42, "volume_Å3_per_atom": 13.53, "magnetic_order": "antiferromagnetic", "kind_of_order_is_decided_in_this_method": true, "net_moment_μB_per_formula_unit": 0.0, "dimensions_of_bonding": 3, "is_polar": false, "nearest_neighbours_Å": {"Mn–Mn": 2.36, "Mo–Mo": 2.74}, "neighbours": {"Mo": "4 Mo (1 at 2.74 and 3 at 3.06 Å) and 12 Mn (6 at 2.81, 3 at 2.87 and 3 at 2.89 Å)", "Mn1": "6 Mn at 2.44 Å and 6 Mo at 2.89 Å [icosahedron]", "Mn2": "6 Mn (2 at 2.36, 2 at 2.44 and 2 at 2.54 Å) and 6 Mo (4 at 2.81 and 2 at 2.87 Å) [icosahedron]"}, "lowest_mixture_of_other_formulas": [{"formula": "Mn", "share_of_atoms": 0.667}, {"formula": "Mo", "share_of_atoms": 0.333}], "energy_above_that_mixture_meV_per_atom": 99}, "notes_on_the_results": {"notes": ["Learned potentials relaxed some other structures of this formula and put them higher, and DFT didn't calculate them. The nearest is in space group I4/mmm, and is estimated to lie about 95 meV per atom higher.", "The relaxed crystal is itself among the listed phases, one built by analogy with a form of MoFe₂.", "A non-collinear magnetic order, of which none was calculated, is likely to be lower.", "In its magnetic order, a distortion strains the crystal by up to 0.5% and shifts atoms by up to 0.05 Å, which is averaged out in the structure that is given."]}, "run_times": {"relaxation_and_ground_state": ["The learned potential PET-OMat, first guess at the structure, which DFT may not use (12 atoms): 7 s on 4 vCPUs (AMD EPYC).", "r²SCAN single point, 5 runs (12 atoms, spin-polarised): from 30 s (245 k-points, light settings) to 5.7 min (320 k-points, light settings) on 4 vCPUs (AMD EPYC), summing to 13 min.", "r²SCAN relaxation, 5 runs (spin-polarised): from 21 s (12 atoms, 320 k-points, 9 steps) to 96 s (24 atoms, 128 k-points, 11 steps) on 16 vCPUs (AMD EPYC), summing to 3.8 min.", "r²SCAN single point, 11 runs (12 atoms, light settings): from 10 s (320 k-points) to 54 s (245 k-points, spin-polarised) on 4 vCPUs (AMD EPYC), summing to 4.2 min.", "r²SCAN single point, 26 runs (spin-polarised): from 8 s to 59 s (both of those: 12 atoms, 320 k-points, light settings) on 16 vCPUs (AMD EPYC), summing to 11 min.", "r²SCAN single point with band energies (24 atoms, 280 k-points, bands at 145 k-points, spin-polarised): 72 s on 16 vCPUs (AMD EPYC).", "Together these used 5.3 vCPU-hours."]}}